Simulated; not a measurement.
{"formula": "Y3Fe2Ge3", "space_group": "Cmcm", "property": "relaxed structure and formation energy", "method": {"name": "r²SCAN", "program": "dft", "known_error": "On magnetic metals in our tests, it missed measured formation enthalpies by 0.08 eV per atom and volumes by 2% on average. Its competing phases and elements may have used any of our builds. Put on one zero, their energies agreed within 0.13 meV per atom in nine of ten, but about one magnetic run in fifty ended in another state."}, "notes": ["A learned potential took the relaxation's first steps, and DFT finished it. No distortion of lower symmetry was looked for, except any that an order of spins or orbitals brings, so the crystal may be unstable against one.", "The hull is built from a list of measured and predicted phases of these elements, in the same method. Most of those were relaxed by a learned potential and then loosely by DFT, which in a few left the potential's cell as it was.", "In our tests the cohesive energies of 22 transition metals missed by 0.4 eV per atom on average, and a compound carries its elements' errors in proportion.", "The states at the Fermi level are averaged over about 0.1 eV.", "A label such as Y1 counts that element's sites, in the structure's order.", "The formation energy is relative to hcp Y (ferromagnetic in r²SCAN, unlike the real metal; the moments lower that metal by about 40 meV per Y atom), ferromagnetic bcc Fe and diamond Ge.", "Our list of phases has no other structure of this formula, so none was compared.", "r²SCAN puts the magnetic metals Cr, Fe and Co too low in energy beside many of their compounds, so one that has been made can seem unstable, most of all where that element is among its competing phases. In our tests, the formation energies of CoSb, Co₂P, Zr₂Co, HfCo₂, FeGe, FeSi and Cr₃Si lay about 0.1 to 0.2 eV per atom above measured ones, but those of Pt's alloys with Cr or Fe (CrPt₃, FePt, FePt₃ and Fe₃Pt) lay about as far below.", "r²SCAN can give a metal moments that are too large, or that the real one lacks, and can choose the wrong order."], "values": {"formation_energy_eV_per_atom": -0.656, "energy_above_hull_meV_per_atom": 77, "cohesive_energy_eV_per_atom": 4.82, "band_gap_eV": 0.0, "states_at_fermi_level_per_eV_per_atom": 0.46, "unenhanced_sommerfeld_coefficient_mJ_per_K2_per_mol_of_atoms": 1.09, "density_g_per_cm3": 6.24, "volume_Å3_per_atom": 19.84, "magnetic_order": "antiferromagnetic", "kind_of_order_is_decided_in_this_method": true, "net_moment_μB_per_formula_unit": 0.0, "dimensions_of_bonding": 3, "is_polar": false, "nearest_neighbours_Å": {"Fe–Ge": 2.44, "Y–Ge": 2.95}, "neighbours": {"Y1": "5 Ge (2 at 2.95, 2 at 2.97 and 1 at 3.29 Å), 4 Fe at 3.26 Å and 6 Y (2 at 3.61 and 4 at 3.68 Å)", "Y2": "7 Ge at 2.98 to 3.46 Å, 4 Fe (2 at 3.04, 1 at 3.18 and 1 at 3.27 Å) and 4 Y (1 at 3.61, 1 at 3.63 and 2 at 3.68 Å)", "Fe": "4 Ge (2 at 2.44, 1 at 2.48 and 1 at 2.66 Å), 6 Y at 3.04 to 3.27 Å and 2 Fe at 3.19 Å", "Ge1": "2 Fe at 2.66 Å (124° apart) and 7 Y (2 at 2.97, 4 at 2.98 and 1 at 3.29 Å)", "Ge2": "3 Fe (2 at 2.44 and 1 at 2.48 Å), 1 Ge at 2.79 Å and 5 Y (1 at 2.95, 2 at 3.05 and 2 at 3.13 Å) [1 more Y at 3.46 Å]"}, "lowest_mixture_of_other_formulas": [{"formula": "YGe", "space_group": "Cmcm", "share_of_atoms": 0.75, "formation_energy_eV_per_atom": -0.977, "structure_is_from": "the Materials Project"}, {"formula": "Fe", "share_of_atoms": 0.25}], "energy_above_that_mixture_meV_per_atom": 77}, "structure": {"cell": {"a": 4.155, "b": 10.842, "c": 14.092}, "sites": [["Y", "4c", 0, 0.1403, 0.25], ["Y", "8f", 0, 0.4224, 0.114], ["Fe", "8f", 0, 0.279, 0.5831], ["Ge", "4c", 0, 0.8365, 0.25], ["Ge", "8f", 0, 0.117, 0.0415]], "relaxed_in": "r²SCAN", "before_relaxation": {"source": "a guess, made by putting other elements into another crystal's structure, and relaxing or resizing it with learned potentials", "space_group": "Cmcm", "cell": {"a": 4.184, "b": 10.853, "c": 14.005}, "sites": [["Y", "4c", 0, 0.1387, 0.25], ["Y", "8f", 0, 0.4234, 0.1143], ["Fe", "8f", 0, 0.2831, 0.5863], ["Ge", "4c", 0, 0.8346, 0.25], ["Ge", "8f", 0, 0.115, 0.0395]]}}, "notes_on_the_results": {"notes": ["The relaxed crystal is itself among the listed phases, one built by analogy with a form of Tm₃Fe₂Ge₃."]}, "run_times": {"relaxation_and_ground_state": ["The learned potential PET-OMat, first guess at the structure, which DFT may not use (16 atoms): 9 s on 4 vCPUs (AMD EPYC).", "r²SCAN single point, 2 runs (16 atoms): 16 s (120 k-points, light settings) and 41 s (40 k-points, spin-polarised) on 4 vCPUs (Intel Xeon).", "r²SCAN single point, 18 runs (spin-polarised): from 7 s (16 atoms, 120 k-points, light settings) to 2.7 min (32 atoms, 144 k-points) on 16 vCPUs, summing to 13 min.", "r²SCAN relaxation, 4 runs (spin-polarised): from 49 s (16 atoms, 180 k-points, 6 steps) to 3.5 min (32 atoms, 72 k-points, 7 steps) on 16 vCPUs, summing to 6.0 min.", "r²SCAN single point with band energies (16 atoms, 288 k-points, bands at 150 k-points, spin-polarised): 2.5 min on 16 vCPUs (Intel Xeon).", "Together these used 5.7 vCPU-hours."]}}